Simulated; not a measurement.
{"material": "amorphous SiO₂/largely crystalline HfO₂ with an oxide layer of 50% Ga and 50% Li", "family": "dipole layers between amorphous silica and largely crystalline hafnia", "design": {"dopant": "Li", "codopant": "Ga", "share": 50}, "added_cations_1e14_per_cm2": {"Ga": 3.63, "Li": 3.63}, "method": "Learned potentials made this structure. NEP89 quenched the two films, and PET-MAD relaxed them, and then, with every mass set to 25 u, melted the middle of the stack at 5000 K, held it at 3200 K for 4.5 ps, cooled it to 1400 K in 9 ps and then to 100 K, and relaxed it. r²SCAN at 500 eV (PAW, Γ point, dipole correction) then relaxed it for up to 12 steps, towards 0.12 eV/Å. Atoms tagged 0 stayed where the potentials put them, and those tagged 2 moved as one body. The undoped stacks' and crystalline oxides' values were calculated beforehand in the DFT code, with the same PAW files. A threshold shift is the vacuum step of a blank, which is the same stack with a layer of HfO₂, less this stack's.", "check_against_measurements": "This method missed its check: for six elements, differences between mean shifts were 0.32 V off, where 0.25 was allowed and predicting no change gives 0.44. That supports a large change's direction, and not its size. The other quantities are unchecked. No measured shift was compared for Ga. No measured shift was compared for Li.", "limits": "There is no silicon channel, gate metal or fixed charge, and the layer was put at the interface by hand. The potentials have no explicit long-range electrostatics. PET-MAD's energies favour large dipoles more than r²SCAN's do, so it probably exaggerates differences between layers. The slab's free faces can set its gap. The melt's height is fixed by an assumed volume for each oxide, which the added thickness mostly repeats.", "note": "This is one small glass. Its step scatters from glass to glass by 0.6 to 1.2 V, depending on the layer, so only the mean of many is a prediction. A state's shares are as the DFT code divides it among the atoms, and another division would give other shares.", "zero_of_the_shifts": "The blank only adds HfO₂ to HfO₂, which should shift nothing, yet its vacuum step lies 0.26 ± 0.05 V from that of the stack with no layer, for an unknown cause. So the zero of these shifts is unsure by about that much, and those from the blank were mostly more negative than the measured ones.", "threshold_shift_of_all_cells_V": {"mean": -0.603, "standard_error": 0.082, "cells": 127, "mean_from_the_stack_with_no_layer": -0.336}, "r2SCAN": {"vacuum_step_hafnia_less_silica_eV": -1.467, "slab_gap_eV": 4.477, "highest_filled_state_shares": {"O": 0.95, "Si": 0.03, "Hf": 0.0, "Ga": 0.02, "Li": 0.0}, "lowest_empty_state_shares": {"O": 0.4, "Si": 0.0, "Hf": 0.6, "Ga": 0.0, "Li": 0.0}, "threshold_shift_V": -0.092, "largest_force_left_eV_per_angstrom": 0.16, "dopants": {"Ga": {"effective_coordination_number": 4.09, "oxygen_bond_angstrom": 1.86, "share_of_its_oxygens_on_Si": 0.77, "share_of_its_oxygens_on_Hf": 0.15}, "Li": {"effective_coordination_number": 2.94, "oxygen_bond_angstrom": 1.975, "share_of_its_oxygens_on_Si": 0.75, "share_of_its_oxygens_on_Hf": 0.33}}, "Si_O_Si_bridges": 41, "oxygens_on_one_Si": 14, "O_O_bonds": 0}, "structure_from_the_learned_potentials": {"cell_angstrom": [10.5, 10.5, 28.0], "elements": "O O Si O O O O Si Si O O Si O O O Si O O Si Si Si O O Si O O O Si O O Si Si O O O O O Si Si O O O Si Si O O Si O O Si O O O O O O O O O Si O Si Si O O O O Si Si O O Si O Hf O Hf O Hf Hf O O Hf Hf O O O O Hf O O O O O O O Hf O Hf O Hf O Hf O O Hf O O Hf O O O Hf O Hf O O O O O Hf O O O Hf O O O O Hf Hf O Hf Hf Hf O O O Hf O O O O O Hf O O Ga O Li Ga O O O Li Ga Li O Ga O Li", "tags": "0111010001010011100100100000110011000100101011101110101000011010111101111122111211212222112221121111121221112222222211111211121212211212222112221111111111111111", "positions_angstrom": [[2.293, 9.936, 7.215], [7.93, 0.54, 9.917], [4.492, 8.247, 13.97], [3.114, 5.459, 10.917], [10.026, 10.475, 7.42], [7.982, 7.086, 9.987], [7.614, 9.796, 6.111], [3.198, 8.731, 6.621], [0.568, 2.601, 8.688], [5.787, 3.971, 12.479], [9.346, 1.275, 5.323], [4.401, 0.161, 11.861], [1.461, 1.271, 8.696], [9.196, 4.045, 5.455], [1.052, 8.944, 12.77], [6.582, 6.246, 9.779], [8.001, 4.777, 17.22], [6.15, 9.936, 8.267], [1.002, 10.329, 8.115], [7.42, 4.186, 11.846], [3.392, 6.002, 7.497], [3.493, 7.612, 7.773], [8.01, 4.307, 13.436], [0.441, 7.893, 5.82], [5.853, 1.203, 6.305], [0.282, 7.858, 7.462], [1.754, 5.787, 7.563], [6.083, 5.442, 6.762], [5.866, 8.145, 14.848], [5.423, 0.028, 10.608], [0.398, 6.431, 8.272], [9.341, 2.633, 6.244], [6.869, 4.794, 10.418], [3.954, 3.091, 10.557], [2.081, 8.043, 5.548], [0.166, 2.857, 7.146], [4.703, 9.292, 6.139], [3.069, 4.246, 9.824], [6.062, 10.117, 6.65], [10.09, 9.16, 5.239], [3.296, 3.474, 13.113], [6.029, 2.026, 8.766], [3.903, 6.849, 11.33], [9.2, 10.286, 6.015], [0.739, 9.513, 9.553], [1.573, 3.723, 9.394], [2.015, 2.856, 13.915], [9.614, 5.577, 7.677], [0.588, 3.396, 13.179], [4.495, 3.05, 12.085], [9.714, 2.548, 9.559], [6.267, 6.156, 8.205], [3.014, 8.022, 10.762], [4.55, 5.86, 6.296], [2.868, 0.254, 11.428], [10.116, 6.56, 5.308], [7.469, 5.895, 5.989], [5.995, 3.833, 6.766], [8.076, 2.392, 7.224], [6.348, 0.544, 9.426], [4.657, 9.528, 12.976], [9.087, 5.544, 6.1], [8.854, 1.703, 10.619], [3.85, 4.76, 8.467], [9.865, 0.852, 11.569], [9.055, 5.21, 11.597], [5.357, 6.91, 10.58], [9.288, 6.634, 10.854], [6.465, 2.39, 7.248], [7.91, 2.671, 11.471], [0.117, 6.585, 9.861], [10.378, 7.972, 13.372], [6.309, 4.643, 19.137], [7.945, 0.494, 18.502], [4.597, 0.55, 20.751], [8.089, 1.812, 22.33], [0.734, 2.319, 17.822], [1.066, 6.175, 18.626], [2.61, 3.437, 17.383], [6.335, 2.963, 22.759], [6.456, 3.028, 15.491], [6.254, 8.278, 16.823], [9.835, 4.398, 21.228], [8.87, 1.341, 14.224], [4.596, 5.8, 20.746], [9.842, 0.521, 22.704], [1.086, 0.555, 20.747], [4.591, 7.059, 22.328], [3.137, 1.66, 18.173], [6.278, 7.128, 18.607], [9.845, 8.213, 22.757], [8.092, 8.528, 20.944], [4.594, 8.527, 20.939], [6.392, 9.781, 19.116], [4.516, 7.054, 16.851], [4.59, 1.812, 22.33], [8.42, 2.255, 17.647], [4.562, 5.899, 18.561], [0.19, 6.42, 13.724], [6.491, 3.413, 17.465], [4.651, 9.656, 17.066], [1.087, 1.812, 22.329], [1.196, 9.885, 16.926], [1.086, 3.279, 20.938], [1.088, 7.063, 22.324], [2.828, 9.779, 19.085], [1.062, 7.392, 16.855], [9.826, 3.711, 17.289], [6.346, 0.522, 22.702], [4.589, 3.274, 20.935], [2.838, 5.77, 22.69], [9.842, 9.65, 21.231], [8.085, 5.805, 20.747], [2.838, 4.393, 21.225], [8.086, 3.278, 20.94], [1.08, 5.803, 20.744], [6.091, 1.695, 18.389], [2.799, 4.619, 19.103], [8.149, 7.395, 16.854], [9.878, 8.538, 16.925], [2.856, 7.141, 18.702], [2.839, 8.21, 22.756], [1.08, 4.808, 17.161], [4.614, 0.351, 18.653], [9.821, 4.752, 19.09], [6.34, 5.77, 22.703], [9.843, 7.343, 18.711], [6.339, 8.212, 22.761], [2.883, 8.393, 16.984], [6.345, 9.645, 21.233], [8.097, 0.554, 20.749], [1.243, 0.53, 18.534], [8.087, 6.195, 18.621], [6.338, 4.397, 21.23], [9.442, 7.868, 11.943], [9.837, 2.964, 22.757], [2.839, 0.521, 22.698], [8.091, 7.06, 22.331], [2.838, 2.962, 22.755], [2.373, 3.195, 15.43], [9.834, 10.143, 18.872], [1.091, 8.53, 20.933], [9.836, 5.771, 22.7], [2.842, 9.646, 21.23], [4.88, 1.558, 12.541], [3.19, 8.53, 14.94], [8.069, 2.905, 14.707], [7.972, 9.903, 16.819], [8.426, 10.154, 14.897], [9.875, 4.821, 13.593], [9.607, 3.856, 15.301], [9.776, 8.699, 14.735], [1.596, 1.264, 13.805], [5.252, 4.09, 14.457], [1.818, 9.318, 11.058], [2.088, 9.914, 14.067], [4.202, 6.964, 12.955], [10.363, 1.511, 13.2], [4.562, 4.235, 17.219], [9.492, 9.572, 10.548]]}, "structure_after_r2SCAN": {"cell_angstrom": [10.5, 10.5, 28.0], "elements": "O O Si O O O O Si Si O O Si O O O Si O O Si Si Si O O Si O O O Si O O Si Si O O O O O Si Si O O O Si Si O O Si O O Si O O O O O O O O O Si O Si Si O O O O Si Si O O Si O Hf O Hf O Hf Hf O O Hf Hf O O O O Hf O O O O O O O Hf O Hf O Hf O Hf O O Hf O O Hf O O O Hf O Hf O O O O O Hf O O O Hf O O O O Hf Hf O Hf Hf Hf O O O Hf O O O O O Hf O O Ga O Li Ga O O O Li Ga Li O Ga O Li", "tags": "0111010001010011100100100000110011000100101011101110101000011010111101111122111211212222112221121111121221112222222211111211121212211212222112221111111111111111", "positions_angstrom": [[2.293, 9.936, 7.215], [7.975, 0.477, 9.766], [4.418, 8.216, 13.878], [3.153, 5.358, 10.915], [10.026, 10.475, 7.42], [8.023, 7.038, 9.963], [7.614, 9.796, 6.111], [3.198, 8.731, 6.621], [0.568, 2.601, 8.688], [5.511, 3.871, 12.289], [9.346, 1.275, 5.323], [4.37, 0.081, 11.771], [1.461, 1.271, 8.696], [9.196, 4.045, 5.455], [1.028, 8.937, 12.704], [6.624, 6.228, 9.77], [7.81, 4.955, 16.925], [6.15, 9.936, 8.267], [1.002, 10.329, 8.115], [7.062, 3.937, 11.718], [3.392, 6.002, 7.497], [3.493, 7.612, 7.773], [7.814, 4.363, 13.102], [0.441, 7.893, 5.82], [5.853, 1.203, 6.305], [0.282, 7.858, 7.462], [1.754, 5.787, 7.563], [6.083, 5.442, 6.762], [5.789, 8.198, 14.751], [5.5, 0.062, 10.619], [0.398, 6.431, 8.272], [9.341, 2.633, 6.244], [6.948, 4.75, 10.349], [3.837, 2.933, 10.411], [2.081, 8.043, 5.548], [0.166, 2.857, 7.146], [4.703, 9.292, 6.139], [3.038, 4.202, 9.775], [6.062, 10.117, 6.65], [10.09, 9.16, 5.239], [3.042, 3.401, 12.89], [6.029, 2.026, 8.766], [3.912, 6.761, 11.32], [9.2, 10.286, 6.015], [0.727, 9.507, 9.529], [1.525, 3.758, 9.362], [1.797, 2.831, 13.746], [9.614, 5.577, 7.677], [0.393, 3.354, 13.024], [4.249, 2.889, 11.97], [9.708, 2.548, 9.568], [6.267, 6.156, 8.205], [3.008, 7.916, 10.744], [4.55, 5.86, 6.296], [2.864, 0.175, 11.274], [10.116, 6.56, 5.308], [7.469, 5.895, 5.989], [5.995, 3.833, 6.766], [8.076, 2.392, 7.224], [6.376, 0.544, 9.398], [4.66, 9.39, 12.79], [9.087, 5.544, 6.1], [8.808, 1.649, 10.539], [3.85, 4.76, 8.467], [9.759, 0.8, 11.531], [9.452, 5.263, 11.506], [5.39, 6.824, 10.61], [9.375, 6.68, 10.819], [6.465, 2.39, 7.248], [7.683, 2.495, 11.329], [0.194, 6.727, 9.823], [10.291, 8.047, 13.3], [6.112, 4.764, 18.855], [7.729, 0.675, 18.199], [4.391, 0.684, 20.461], [7.883, 1.946, 22.04], [0.521, 2.486, 17.567], [0.874, 6.322, 18.359], [2.411, 3.593, 17.132], [6.129, 3.097, 22.469], [6.248, 3.251, 15.196], [6.093, 8.484, 16.715], [9.629, 4.532, 20.938], [8.624, 1.424, 14.102], [4.39, 5.934, 20.456], [9.636, 0.655, 22.414], [0.879, 0.689, 20.457], [4.385, 7.193, 22.038], [2.917, 1.816, 17.928], [6.101, 7.256, 18.409], [9.638, 8.347, 22.467], [7.886, 8.662, 20.654], [4.388, 8.661, 20.649], [6.184, 9.918, 18.808], [4.343, 7.229, 16.676], [4.384, 1.946, 22.04], [8.21, 2.426, 17.34], [4.373, 6.028, 18.302], [0.034, 6.526, 13.77], [6.302, 3.582, 17.168], [4.446, 9.846, 16.796], [0.88, 1.947, 22.039], [1.062, 10.078, 16.619], [0.88, 3.413, 20.648], [0.882, 7.197, 22.034], [2.635, 9.916, 18.792], [0.877, 7.586, 16.655], [9.635, 3.873, 17.0], [6.139, 0.656, 22.412], [4.383, 3.408, 20.646], [2.632, 5.904, 22.4], [9.636, 9.784, 20.941], [7.878, 5.939, 20.457], [2.631, 4.527, 20.935], [7.88, 3.412, 20.65], [0.874, 5.937, 20.454], [5.892, 1.85, 18.082], [2.595, 4.764, 18.837], [7.984, 7.603, 16.678], [9.711, 8.729, 16.729], [2.665, 7.277, 18.484], [2.633, 8.344, 22.466], [0.888, 4.972, 16.875], [4.408, 0.533, 18.367], [9.616, 4.892, 18.807], [6.134, 5.904, 22.413], [9.669, 7.493, 18.501], [6.133, 8.346, 22.471], [2.719, 8.547, 16.804], [6.138, 9.779, 20.943], [7.891, 0.689, 20.459], [1.058, 0.695, 18.23], [7.92, 6.342, 18.358], [6.132, 4.531, 20.94], [9.393, 7.96, 11.865], [9.63, 3.098, 22.467], [2.633, 0.655, 22.408], [7.884, 7.194, 22.042], [2.632, 3.096, 22.465], [2.175, 3.275, 15.218], [9.633, 10.282, 18.519], [0.885, 8.664, 20.644], [9.629, 5.905, 22.41], [2.636, 9.78, 20.94], [4.708, 1.471, 12.547], [3.09, 8.584, 14.764], [7.882, 3.046, 14.471], [7.691, 10.093, 16.544], [8.092, 10.187, 14.621], [9.798, 4.92, 13.319], [9.405, 4.008, 15.018], [9.63, 8.886, 14.568], [1.402, 1.238, 13.731], [5.09, 4.418, 14.207], [1.807, 9.225, 11.007], [1.909, 9.946, 14.051], [4.18, 6.845, 12.959], [10.163, 1.498, 13.158], [4.358, 4.393, 16.942], [9.47, 9.564, 10.499]]}, "run_times": ["melt and quench of 2 cells with the learned potential PET-MAD, 64 runs (160 atoms): 3,092 to 6,317 s each on 4 vCPUs (AMD EPYC, Intel Xeon).", "r²SCAN relaxation, 128 runs (160 atoms): 94 to 675 s each on 16 vCPUs (AMD EPYC, Intel Xeon).", "HSE06 single point, 4 runs (160 atoms): 408 to 799 s each on 16 vCPUs (AMD EPYC, Intel Xeon)."]}